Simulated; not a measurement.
{"formula": "NbVRh2", "space_group": "P4/mmm", "property": "optical response and colour of a metal", "method": {"name": "r²SCAN", "program": "dft", "known_error": "In our tests on 21 metals, its reflectance near 633 nm missed the measured one by 4 percentage points in the median, but by 19 to 28 in copper, TiN and AuAl₂, and in an earlier test by 38 in VN."}, "notes": ["The spectrum is that of independent particles, without local fields or spin–orbit coupling. The free electrons' damping isn't calculated, but taken as 0.1 eV. The transitions between bands are smeared by 0.1 eV, and their lifetimes, which would smooth peaks and dips, are left out.", "A reflectance is a flat surface's at normal incidence, and the colour is that of its mirror reflection in daylight. They and ε are means over polarisations. The film is free-standing and has that mean ε, and the sunlight is AM1.5G. The sphere is far smaller than the wavelength, and a value for a range is a mean over photon energy. The dip is the lowest clear local minimum from 390 to 750 nm, and its place is only rough.", "These are the figures of the magnetic order that is given, and can change much with that order. The plasma energy and colour can be far off if the moments are false. Its magnetic order, with its orbitals, has less symmetry than the structure, and so adds to any difference between polarisations. Domains, or warmth, would average that part out.", "The lowest plasmon is taken as the first energy at which ε₁ rises through zero with an ε₂ under 2, or under 5 if that zero is sharp. The strongest peak of energy loss can lie far higher. Over 8 eV ε₁ often grazes zero, so the plasmon can be many eV wide, and another zero could have counted. Its energy hasn't been tested against measurement.", "The remaining notes are on the crystal's structure and ground state.", "r²SCAN can give a metal moments that are too large, or that the real one lacks, and can choose the wrong order."], "caution": "The crystal's structure or ground state is in some doubt; see the notes after the results.", "structure": {"cell": {"a": 3.973, "c": 3.733}, "sites": [["Nb", "1a", 0, 0, 0], ["V", "1c", 0.5, 0.5, 0], ["Rh", "2e", 0, 0.5, 0.5]], "relaxed_in": "r²SCAN", "starting_structure": "a calculated one from the Alexandria database"}, "values": {"unscreened_plasma_energy_of_free_electrons_eV": 5.08, "polarisation_of_plasmon_and_onset": "across c", "lowest_plasmon_eV": 9.58, "interband_onset_eV": null, "reflectance_percent": {"450 nm": 61, "550 nm": 59, "633 nm": 60, "650 nm": 59}, "permittivity_at_633_nm": {"ε1": 4.1, "ε2": 33}, "dip_in_reflectance": {"wavelength_nm": 690, "reflectance_percent": 59}, "interband_ε2": {"0.5 eV": 83, "0.75 eV": 53, "1 eV": 39, "1.25 eV": 39, "1.5 eV": 36, "2 eV": 33, "3 eV": 23, "5 eV": 11}, "colour_CIELAB": {"L*": 82, "a*": 1, "b*": -2, "C*": 2}, "sunlight_absorbed_by_an_opaque_piece_percent": 36, "daylight_through_a_10_nm_film_percent": 13, "width_of_hyperbolic_range_eV": null, "absorption_of_a_small_sphere_in_water_um2_per_um3": {"400 to 700 nm": 8.8, "700 to 1350 nm": 3.9}, "mean_interband_ε2_from_800_to_2500_nm": 47}, "ground_state": {"method": "r²SCAN", "program": "dft", "energy_above_hull_meV_per_atom": 23, "magnetic_order": "antiferromagnetic"}, "notes_on_the_results": {"notes": ["The free electrons' plasma energy is 5.08 eV (5.3 across c and 4.7 along c). The plasmon is given for light polarised across c, where the crystal conducts best. That polarisation's ε₁ first rises through zero at 0.95 eV, but with an ε₂ of 47 that is too damped to count as a plasmon. The lowest zero that is sharp, or has little loss, is the plasmon at 9.58 eV.", "For light polarised across c, the ε₂ of the transitions between bands is already over 1 at 0.3 eV, the lowest energy that is looked at, so no onset is given. A clear window, in which it stays under 1 just above the plasmon, is looked for only where the plasmon lies under 5 eV.", "At 633 nm, depending on the polarisation, it reflects 61% across c and 57% along c, a contrast of 4 points.", "The absorption of a small sphere of it in water has no strong, clear peak between 0.5 and 5 eV, but rises to 39 μm² per μm³ by 5 eV. The sphere's plasmon needs ε₁ near −3.5 and a small ε₂.", "From 2.48 eV to 3.82 eV, ε₁ is negative for one polarisation and positive for another, and that is the widest of several such stretches. But to count as hyperbolic it has to be larger in size than ε₂ in both, and no such range is 0.05 eV wide. Within that stretch it comes nearest at 3.08 eV, where ε is −9.3 + 23i across c and 4.5 + 22i along c.", "The order of its spins splits polarisations that the structure makes alike, so its contrast between polarisations and any hyperbolic range may owe something to that order, and aren't given as values.", "The remaining notes are on the crystal's structure and ground state.", "In its magnetic order, a distortion strains the crystal by up to 0.6%, which is averaged out in the structure that is given."]}, "run_times": {"this_property": ["r²SCAN single point with independent-particle optics (8 atoms, 800 k-points, 200-point k-mesh for the optics, 139 bands, k·p interpolation between the k-points, spin-polarised): 80 s on 16 vCPUs (Intel Xeon)."]}}